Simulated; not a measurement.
{"formula": "Li2(O2)Br2", "space_group": "C2/m", "property": "orbital make-up of the electronic states", "method": {"name": "r²SCAN+rVV10, with Löwdin's projections of the states", "program": "our DFT code", "known_error": "In our tests on 61 crystals, our DFT code and VASP agreed within 0.05 eV on a centre and 1 point on a share nine times in ten, but another choice of orbitals often changes a share by 10 to 60% of itself, and typically moves a centre by 0.1 eV, or by 0.3 for an early metal's d and 0.7 for a metal's p."}, "notes": ["Our DFT code projects the states on free atoms' orbitals, made orthogonal by Löwdin's method, and our own script averages over energy, so counts and shares are approximate.", "A shell's centre is the mean energy of the middle 80% of its filled states, over all its element's atoms, and its marks are the means around their 10% and 90% points. Its count includes its share of the bonds, so a formally empty shell has one too.", "What a shell has below the lowest energy that is counted, as in the 2s bands of N, O and F, is left out, so its count can be short.", "Energies are from the valence-band top, and states are counted down to −12 eV. A shell may have gaps between its marks, so its centre is a mean and needn't be a level. Weight in a distant band can pull a mark far out, and the centre too.", "The shares of the highest filled and the lowest empty state are means over any states that are degenerate with them. Those within 0.3 eV can differ, since a flatter band nearby can outweigh that state.", "The rest of the states lies in shells that aren't named, such as most elements' outer s, or in no orbital, as between the atoms. Most metals' empty p shells aren't projected on, so their neighbours' counts and shares take in part of that weight.", "These states are calculated without spin–orbit coupling, which would split Br 4p.", "The remaining notes are on the crystal's structure and ground state.", "Where the moments lie on non-metals, the gap in r²SCAN+rVV10 can be far narrower than a hybrid functional's.", "r²SCAN+rVV10 can choose the wrong magnetic order, or give one to a crystal that really has none."], "caution": "The crystal's structure or ground state is in some doubt; see the notes after the results.", "structure": {"cell": {"a": 5.321, "b": 5.287, "c": 8.536, "beta": 102.36}, "sites": [["Li", "4i", 0.2028, 0, 0.3606], ["Br", "4i", 0.3099, 0, 0.6743], ["O", "4i", 0.1053, 0, 0.0437]], "relaxed_in": "r²SCAN+rVV10", "starting_structure": "a calculated one from the Alexandria database"}, "values": {"filled_shells": {"Br 4p": {"electrons_per_atom": 5.7, "centre_eV": -1.2, "lower_mark_eV": -2.4, "upper_mark_eV": -0.3}, "O 2p": {"electrons_per_atom": 3.7, "centre_eV": -5.46, "lower_mark_eV": -7.9, "upper_mark_eV": -0.9}}, "shares_within_0.3_eV_of_the_valence_band_top_percent": {"Br 4p": 97, "O 2p": 2, "the rest": 1}, "shares_within_0.3_eV_of_the_conduction_band_bottom_percent": {"O 2p": 97, "Br 4p": 1, "the rest": 2}, "shares_of_the_highest_filled_state_percent": {"Br 4p": 99}, "shares_of_the_lowest_empty_state_percent": {"O 2p": 95, "the rest": 4}}, "ground_state": {"method": "r²SCAN+rVV10", "program": "our DFT code", "energy_above_hull_meV_per_atom": 32, "magnetic_order": "antiferromagnetic"}, "notes_on_the_results": {"notes": ["The remaining notes are on the crystal's structure and ground state.", "The crystal's relaxation began in space group P2_1/c with 12 atoms in the primitive cell, and ended within 0.03 Å of the higher symmetry of space group C2/m.", "The crystal's strongest bonds, judged by their lengths, formed layers before its relaxation, and now form a three-dimensional network."]}, "run_times": {"this_property": ["Our DFT code, r²SCAN+rVV10 single point with density of states (12 atoms, 75 k-points, 847-point k-mesh for the density of states, spin-polarised): 1.7 min on 16 vCPUs (Intel Xeon)."]}}